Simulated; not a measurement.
{"material": "amorphous Ta₂Zr₂O₉ on GaN", "family": "amorphous insulators on GaN and silicon carbide", "design": {"channel": "GaN", "host": "Zr", "guest": "Ta", "share": 0.5, "nitrogen": 0}, "what": "one periodic stack of amorphous Ta₂Zr₂O₉ and GaN(0001), with two interfaces", "formula": "Ga120Ta16Zr16H18N120O81", "method": "Quenched from the melt with the learned potential PET-MAD, and partly relaxed in r²SCAN with the channel's inner planes held. The barriers use this stack's line-up, HSE06 edges for the channel, and dielectric-dependent PBE0 edges for the vibrating glass. The channel is two mirrored halves, whose backs are capped with hydrogen and face each other across a gap.", "check_against_measurements": {"summary": "Barriers for holes were compared with 18 photoemission values from three groups, mostly of simple oxides on GaN. A change of insulator within one group's values was 0.63 eV off, against 1.03 eV for predicting no change, but among the metal oxides alone it was hardly better than predicting no change. Barriers for electrons failed the same check (1.6 eV off, no better than no change), and oxynitrides, the interface's own dipole and the other properties are unchecked.", "properties": {"barrier for holes": {"bar": "missed, with an error in a change of 0.63 eV, where 0.5 was allowed and predicting no change gives 1.03", "least_change_taken_as_resolved": "0.65 eV"}}, "failed": {"barrier for electrons": "an error in a change of 1.63 eV, against a bar of 0.50 and 1.60 for predicting no change"}}, "known_limit": "Against 12 measured cases on GaN and SiC, ten of this method's conduction edges were within about 0.8 eV, as often high as low. MgO's was about 3 eV too low, and that of an oxide of Al and Ti 1.5 eV too high. So a change in the barrier for electrons between insulators was no better than predicting none.", "caveats": ["By our own rule, a cell is partly crystallised if its cations' strongest Bragg peak is over half a perfect crystal's. Glassy ones have 0.15 to 0.4 of it, and some lie between.", "The hybrid's gaps of these glasses can miss those of real films by about 2 eV either way. Silica's is 9.9 eV against a measured 8.9 (Afanas'ev and Stesmans, 2000), and MgO's barriers on GaN are 2.3 eV for holes and 0.1 for electrons, against a measured 1.2 and 2.8 (Supardan and colleagues, 2019)."], "against_photoemission": "This very pair wasn't compared. In the check's Ta₂O₅ on GaN, the insulator's conduction edge over the channel's valence edge is 0.78 eV above one group's measured value, and the barrier for holes is 0.44 eV above one group's measured value. In the check's ZrO₂ on GaN, the insulator's conduction edge over the channel's valence edge is 0.32 eV below one group's measured value, and the barrier for holes is 0.75 eV above one group's measured value. This design may miss by another amount.", "quench_ps": 13.8, "partly_crystallised": false, "strongest_bragg_peak_of_the_cations": 0.228, "barriers_ev": {"electrons": 1.368, "holes": 1.032}, "r2scan_gap_at_one_k_point_ev": 2.349, "largest_force_left_ev_angstrom": 0.036, "structure_from_learned_potential": {"lattice_angstrom": [[9.567, 5.524, 0.0], [-9.567, 5.524, 0.0], [0.0, 0.0, 45.517]], "sites_fractional": [["Ga", 0.995, 0.4979, 0.6158], ["Ga", 0.1649, 0.8335, 0.609], ["Ga", 0.9967, 0.001, 0.6183], ["Ga", 0.1667, 0.336, 0.6169], ["Ga", 0.3321, 0.668, 0.6168], ["Ga", 0.3316, 0.1696, 0.6161], ["Ga", 0.4969, 0.5006, 0.6173], ["Ga", 0.6631, 0.835, 0.6172], ["Ga", 0.5002, 0.0019, 0.6152], ["Ga", 0.6649, 0.3363, 0.6163], ["Ga", 0.8274, 0.668, 0.6177], ["Ga", 0.8302, 0.168, 0.6158], ["N", 0.163, 0.6657, 0.6017], ["N", 0.3311, 0.0022, 0.602], ["N", 0.1616, 0.1656, 0.6029], ["N", 0.3324, 0.5017, 0.6021], ["N", 0.4975, 0.8327, 0.602], ["N", 0.4986, 0.3344, 0.602], ["N", 0.6624, 0.6681, 0.6026], ["N", 0.8312, 0.0007, 0.6028], ["N", 0.6647, 0.1704, 0.6014], ["N", 0.8322, 0.505, 0.6023], ["N", 0.9968, 0.8338, 0.603], ["N", 0.9996, 0.3331, 0.602], ["Ga", 0.1664, 0.6647, 0.5586], ["Ga", 0.3349, 0.0021, 0.5586], ["Ga", 0.1654, 0.1665, 0.5599], ["Ga", 0.3336, 0.5, 0.5596], ["Ga", 0.5001, 0.8327, 0.5595], ["Ga", 0.5005, 0.3341, 0.5595], ["Ga", 0.6655, 0.6667, 0.5599], ["Ga", 0.8328, 0.0, 0.5599], ["Ga", 0.667, 0.1678, 0.5591], ["Ga", 0.8331, 0.5008, 0.5596], ["Ga", 0.9974, 0.8333, 0.5591], ["Ga", 0.0003, 0.3328, 0.5594], ["N", 0.0, 0.5, 0.5453], ["N", 0.1667, 0.8333, 0.5453], ["N", 0.0, 0.0, 0.5453], ["N", 0.1667, 0.3333, 0.5453], ["N", 0.3333, 0.6667, 0.5453], ["N", 0.3333, 0.1667, 0.5453], ["N", 0.5, 0.5, 0.5453], ["N", 0.6667, 0.8333, 0.5453], ["N", 0.5, 0.0, 0.5453], ["N", 0.6667, 0.3333, 0.5453], ["N", 0.8333, 0.6667, 0.5453], ["N", 0.8333, 0.1667, 0.5453], ["Ga", 0.0, 0.5, 0.5023], ["Ga", 0.1667, 0.8333, 0.5023], ["Ga", 0.0, 0.0, 0.5023], ["Ga", 0.1667, 0.3333, 0.5023], ["Ga", 0.3333, 0.6667, 0.5023], ["Ga", 0.3333, 0.1667, 0.5023], ["Ga", 0.5, 0.5, 0.5023], ["Ga", 0.6667, 0.8333, 0.5023], ["Ga", 0.5, 0.0, 0.5023], ["Ga", 0.6667, 0.3333, 0.5023], ["Ga", 0.8333, 0.6667, 0.5023], ["Ga", 0.8333, 0.1667, 0.5023], ["N", 0.1667, 0.6667, 0.4882], ["N", 0.3333, 1.0, 0.4882], ["N", 0.1667, 0.1667, 0.4882], ["N", 0.3333, 0.5, 0.4882], ["N", 0.5, 0.8333, 0.4882], ["N", 0.5, 0.3333, 0.4882], ["N", 0.6667, 0.6667, 0.4882], ["N", 0.8333, 1.0, 0.4882], ["N", 0.6667, 0.1667, 0.4882], ["N", 0.8333, 0.5, 0.4882], ["N", 0.0, 0.8333, 0.4882], ["N", 1.0, 0.3333, 0.4882], ["Ga", 0.1667, 0.6667, 0.4452], ["Ga", 0.3333, 1.0, 0.4452], ["Ga", 0.1667, 0.1667, 0.4452], ["Ga", 0.3333, 0.5, 0.4452], ["Ga", 0.5, 0.8333, 0.4452], ["Ga", 0.5, 0.3333, 0.4452], ["Ga", 0.6667, 0.6667, 0.4452], ["Ga", 0.8333, 1.0, 0.4452], ["Ga", 0.6667, 0.1667, 0.4452], ["Ga", 0.8333, 0.5, 0.4452], ["Ga", 0.0, 0.8333, 0.4452], ["Ga", 1.0, 0.3333, 0.4452], ["N", 0.0, 0.5, 0.4312], ["N", 0.1667, 0.8333, 0.4312], ["N", 0.0, 0.0, 0.4312], ["N", 0.1667, 0.3333, 0.4312], ["N", 0.3333, 0.6667, 0.4312], ["N", 0.3333, 0.1667, 0.4312], ["N", 0.5, 0.5, 0.4312], ["N", 0.6667, 0.8333, 0.4312], ["N", 0.5, 0.0, 0.4312], ["N", 0.6667, 0.3333, 0.4312], ["N", 0.8333, 0.6667, 0.4312], ["N", 0.8333, 0.1667, 0.4312], ["Ga", 0.0, 0.5, 0.3882], ["Ga", 0.1667, 0.8333, 0.3882], ["Ga", 0.0, 0.0, 0.3882], ["Ga", 0.1667, 0.3333, 0.3882], ["Ga", 0.3333, 0.6667, 0.3882], ["Ga", 0.3333, 0.1667, 0.3882], ["Ga", 0.5, 0.5, 0.3882], ["Ga", 0.6667, 0.8333, 0.3882], ["Ga", 0.5, 0.0, 0.3882], ["Ga", 0.6667, 0.3333, 0.3882], ["Ga", 0.8333, 0.6667, 0.3882], ["Ga", 0.8333, 0.1667, 0.3882], ["N", 0.1667, 0.6667, 0.3741], ["N", 0.3333, 1.0, 0.3741], ["N", 0.1667, 0.1667, 0.3741], ["N", 0.3333, 0.5, 0.3741], ["N", 0.5, 0.8333, 0.3741], ["N", 0.5, 0.3333, 0.3741], ["N", 0.6667, 0.6667, 0.3741], ["N", 0.8333, 1.0, 0.3741], ["N", 0.6667, 0.1667, 0.3741], ["N", 0.8333, 0.5, 0.3741], ["N", 0.0, 0.8333, 0.3741], ["N", 1.0, 0.3333, 0.3741], ["H", 0.3333, 1.0, 0.3517], ["H", 0.1667, 0.1667, 0.3517], ["H", 0.3333, 0.5, 0.3517], ["H", 0.5, 0.8333, 0.3517], ["H", 0.6667, 0.6667, 0.3517], ["H", 0.6667, 0.1667, 0.3517], ["H", 0.8333, 0.5, 0.3517], ["H", 0.0, 0.8333, 0.3517], ["H", 1.0, 0.3333, 0.3517], ["Ga", 0.0022, 0.4973, 0.0032], ["Ga", 0.1714, 0.8279, 0.0024], ["Ga", 0.0017, 0.9987, 0.9993], ["Ga", 0.1721, 0.3273, 0.9989], ["Ga", 0.3331, 0.6587, 0.0012], ["Ga", 0.33, 0.1539, 0.9991], ["Ga", 0.5022, 0.4975, 0.0015], ["Ga", 0.6704, 0.8311, 0.999], ["Ga", 0.5054, 0.0019, 0.0021], ["Ga", 0.669, 0.3315, 0.9994], ["Ga", 0.8347, 0.6647, 0.9975], ["Ga", 0.8374, 0.1661, 0.9992], ["N", 0.1688, 0.6615, 0.0159], ["N", 0.3353, 0.9948, 0.0159], ["N", 0.1684, 0.1619, 0.014], ["N", 0.3335, 0.4937, 0.0152], ["N", 0.5011, 0.8298, 0.0129], ["N", 0.4986, 0.3251, 0.0125], ["N", 0.6697, 0.6643, 0.0141], ["N", 0.8362, 0.0007, 0.0138], ["N", 0.6734, 0.1685, 0.0145], ["N", 0.8341, 0.4997, 0.014], ["N", 0.0033, 0.8312, 0.013], ["N", 0.0062, 0.3301, 0.0136], ["Ga", 0.1673, 0.6663, 0.0581], ["Ga", 0.3335, 0.9999, 0.0578], ["Ga", 0.1669, 0.1661, 0.0567], ["Ga", 0.3328, 0.4986, 0.0574], ["Ga", 0.5005, 0.8326, 0.0566], ["Ga", 0.4996, 0.3316, 0.0563], ["Ga", 0.6677, 0.6668, 0.0567], ["Ga", 0.8339, 0.0004, 0.0566], ["Ga", 0.6683, 0.1677, 0.0571], ["Ga", 0.8328, 0.5007, 0.0568], ["Ga", 0.9998, 0.8329, 0.0564], ["Ga", 0.0012, 0.3321, 0.0568], ["N", 0.0, 0.5, 0.0711], ["N", 0.1667, 0.8333, 0.0711], ["N", 0.0, 0.0, 0.0711], ["N", 0.1667, 0.3333, 0.0711], ["N", 0.3333, 0.6667, 0.0711], ["N", 0.3333, 0.1667, 0.0711], ["N", 0.5, 0.5, 0.0711], ["N", 0.6667, 0.8333, 0.0711], ["N", 0.5, 0.0, 0.0711], ["N", 0.6667, 0.3333, 0.0711], ["N", 0.8333, 0.6667, 0.0711], ["N", 0.8333, 0.1667, 0.0711], ["Ga", 0.0, 0.5, 0.1141], ["Ga", 0.1667, 0.8333, 0.1141], ["Ga", 0.0, 0.0, 0.1141], ["Ga", 0.1667, 0.3333, 0.1141], ["Ga", 0.3333, 0.6667, 0.1141], ["Ga", 0.3333, 0.1667, 0.1141], ["Ga", 0.5, 0.5, 0.1141], ["Ga", 0.6667, 0.8333, 0.1141], ["Ga", 0.5, 0.0, 0.1141], ["Ga", 0.6667, 0.3333, 0.1141], ["Ga", 0.8333, 0.6667, 0.1141], ["Ga", 0.8333, 0.1667, 0.1141], ["N", 0.1667, 0.6667, 0.1282], ["N", 0.3333, 1.0, 0.1282], ["N", 0.1667, 0.1667, 0.1282], ["N", 0.3333, 0.5, 0.1282], ["N", 0.5, 0.8333, 0.1282], ["N", 0.5, 0.3333, 0.1282], ["N", 0.6667, 0.6667, 0.1282], ["N", 0.8333, 1.0, 0.1282], ["N", 0.6667, 0.1667, 0.1282], ["N", 0.8333, 0.5, 0.1282], ["N", 0.0, 0.8333, 0.1282], ["N", 1.0, 0.3333, 0.1282], ["Ga", 0.1667, 0.6667, 0.1712], ["Ga", 0.3333, 1.0, 0.1712], ["Ga", 0.1667, 0.1667, 0.1712], ["Ga", 0.3333, 0.5, 0.1712], ["Ga", 0.5, 0.8333, 0.1712], ["Ga", 0.5, 0.3333, 0.1712], ["Ga", 0.6667, 0.6667, 0.1712], ["Ga", 0.8333, 1.0, 0.1712], ["Ga", 0.6667, 0.1667, 0.1712], ["Ga", 0.8333, 0.5, 0.1712], ["Ga", 0.0, 0.8333, 0.1712], ["Ga", 1.0, 0.3333, 0.1712], ["N", 0.0, 0.5, 0.1852], ["N", 0.1667, 0.8333, 0.1852], ["N", 0.0, 0.0, 0.1852], ["N", 0.1667, 0.3333, 0.1852], ["N", 0.3333, 0.6667, 0.1852], ["N", 0.3333, 0.1667, 0.1852], ["N", 0.5, 0.5, 0.1852], ["N", 0.6667, 0.8333, 0.1852], ["N", 0.5, 0.0, 0.1852], ["N", 0.6667, 0.3333, 0.1852], ["N", 0.8333, 0.6667, 0.1852], ["N", 0.8333, 0.1667, 0.1852], ["Ga", 0.0, 0.5, 0.2282], ["Ga", 0.1667, 0.8333, 0.2282], ["Ga", 0.0, 0.0, 0.2282], ["Ga", 0.1667, 0.3333, 0.2282], ["Ga", 0.3333, 0.6667, 0.2282], ["Ga", 0.3333, 0.1667, 0.2282], ["Ga", 0.5, 0.5, 0.2282], ["Ga", 0.6667, 0.8333, 0.2282], ["Ga", 0.5, 0.0, 0.2282], ["Ga", 0.6667, 0.3333, 0.2282], ["Ga", 0.8333, 0.6667, 0.2282], ["Ga", 0.8333, 0.1667, 0.2282], ["N", 0.1667, 0.6667, 0.2423], ["N", 0.3333, 1.0, 0.2423], ["N", 0.1667, 0.1667, 0.2423], ["N", 0.3333, 0.5, 0.2423], ["N", 0.5, 0.8333, 0.2423], ["N", 0.5, 0.3333, 0.2423], ["N", 0.6667, 0.6667, 0.2423], ["N", 0.8333, 1.0, 0.2423], ["N", 0.6667, 0.1667, 0.2423], ["N", 0.8333, 0.5, 0.2423], ["N", 0.0, 0.8333, 0.2423], ["N", 1.0, 0.3333, 0.2423], ["H", 0.3333, 1.0, 0.2647], ["H", 0.1667, 0.1667, 0.2647], ["H", 0.3333, 0.5, 0.2647], ["H", 0.5, 0.8333, 0.2647], ["H", 0.6667, 0.6667, 0.2647], ["H", 0.6667, 0.1667, 0.2647], ["H", 0.8333, 0.5, 0.2647], ["H", 0.0, 0.8333, 0.2647], ["H", 1.0, 0.3333, 0.2647], ["O", 0.27, 0.4501, 0.7114], ["O", 0.3577, 0.3797, 0.8443], ["O", 0.3255, 0.1874, 0.6557], ["O", 0.9875, 0.4716, 0.6556], ["O", 0.298, 0.3165, 0.9038], ["O", 0.9859, 0.5022, 0.9106], ["Zr", 0.5832, 0.973, 0.6887], ["Ta", 0.8378, 0.3445, 0.9381], ["O", 0.9652, 0.358, 0.7064], ["Zr", 0.966, 0.4452, 0.8658], ["O", 0.7527, 0.9563, 0.7071], ["O", 0.0299, 0.1564, 0.9018], ["Ta", 0.5675, 0.8563, 0.8903], ["O", 0.6699, 0.8497, 0.6584], ["O", 0.0055, 0.5027, 0.9621], ["O", 0.783, 0.2219, 0.7988], ["O", 0.575, 0.423, 0.8037], ["Ta", 0.3397, 0.468, 0.9358], ["O", 0.7172, 0.689, 0.708], ["Zr", 0.6098, 0.1869, 0.8674], ["O", 0.1917, 0.357, 0.6575], ["O", 0.9756, 0.4586, 0.815], ["O", 0.531, 0.9302, 0.8171], ["Ta", 0.158, 0.6239, 0.9342], ["O", 0.5009, 0.6468, 0.8122], ["Zr", 0.1744, 0.8928, 0.8759], ["O", 0.5032, 0.0485, 0.9633], ["O", 0.8435, 0.6866, 0.9575], ["O", 0.9686, 0.966, 0.658], ["O", 0.7017, 0.3565, 0.9586], ["Ta", 0.3733, 0.3398, 0.7984], ["O", 0.1657, 0.8819, 0.8244], ["O", 0.2965, 0.6544, 0.6556], ["O", 0.3371, 0.6545, 0.7571], ["O", 0.3631, 0.8958, 0.7759], ["O", 0.0382, 0.9067, 0.9081], ["O", 0.8409, 0.5918, 0.8092], ["O", 0.7707, 0.3799, 0.8503], ["O", 0.7171, 0.8355, 0.9002], ["O", 0.8833, 0.8455, 0.8281], ["Zr", 0.9792, 0.2731, 0.8], ["Ta", 0.2664, 0.4611, 0.7529], ["O", 0.4915, 0.4804, 0.6575], ["O", 0.9977, 0.006, 0.9583], ["O", 0.0651, 0.1606, 0.8195], ["O", 0.2988, 0.6078, 0.9613], ["O", 0.7672, 0.2694, 0.9009], ["Ta", 0.0613, 0.9864, 0.8186], ["O", 0.0531, 0.959, 0.7779], ["O", 0.7137, 0.7929, 0.7782], ["O", 0.4342, 0.4653, 0.7643], ["O", 0.2598, 0.6817, 0.816], ["O", 0.6354, 0.5782, 0.8557], ["Ta", 0.3236, 0.3154, 0.6816], ["Zr", 0.955, 0.4914, 0.7388], ["O", 0.8002, 0.6825, 0.6575], ["Zr", 0.1165, 0.2407, 0.8654], ["Zr", 0.6605, 0.5088, 0.6871], ["O", 0.284, 0.0856, 0.9606], ["Ta", 0.1313, 0.0643, 0.7401], ["O", 0.6909, 0.3678, 0.6565], ["O", 0.702, 0.8469, 0.9601], ["O", 0.0658, 0.401, 0.7614], ["O", 0.2284, 0.9736, 0.7324], ["O", 0.8119, 0.4735, 0.7061], ["O", 0.9515, 0.2608, 0.85], ["Ta", 0.8074, 0.3125, 0.6813], ["O", 0.1797, 0.1739, 0.7055], ["O", 0.5401, 0.3079, 0.8863], ["O", 0.2435, 0.4254, 0.802], ["O", 0.0548, 0.6609, 0.8578], ["O", 0.4689, 0.8911, 0.9194], ["O", 0.4968, 0.5605, 0.9073], ["O", 0.5693, 0.199, 0.8232], ["O", 0.4399, 0.7112, 0.8651], ["O", 0.4807, 0.4999, 0.9619], ["Ta", 0.8157, 0.8489, 0.6825], ["O", 0.9458, 0.9339, 0.7239], ["O", 0.0707, 0.6713, 0.7656], ["O", 0.2094, 0.7809, 0.9093], ["O", 0.8098, 0.1778, 0.6554], ["O", 0.385, 1.0, 0.8597], ["Zr", 0.7031, 0.6605, 0.8149], ["O", 0.6663, 0.1705, 0.7035], ["Zr", 0.3984, 0.006, 0.8149], ["Zr", 0.5041, 0.8127, 0.7841], ["O", 0.3211, 0.1515, 0.8036], ["O", 0.8501, 0.2083, 0.9589], ["O", 0.1976, 0.3074, 0.9576], ["O", 0.215, 0.8021, 0.9628], ["O", 0.7889, 0.4151, 0.766], ["Zr", 0.1541, 0.1066, 0.9268], ["O", 0.1311, 0.6311, 0.7127], ["O", 0.2349, 0.537, 0.9125], ["O", 0.6471, 0.024, 0.8716], ["O", 0.3072, 0.0505, 0.9083], ["O", 0.4144, 0.8587, 0.7113], ["Zr", 0.8403, 0.8359, 0.9352], ["O", 0.1456, 0.0577, 0.8588], ["O", 0.6306, 0.951, 0.7541], ["O", 0.497, 0.9948, 0.6541], ["O", 0.1769, 0.4626, 0.8603], ["Ta", 0.7417, 0.3696, 0.8059], ["Zr", 0.1587, 0.5125, 0.6811], ["Ta", 0.3256, 0.5808, 0.8348], ["O", 0.9178, 0.1068, 0.7673], ["Ta", 0.3498, 0.9593, 0.9387], ["O", 0.4796, 0.3658, 0.7059], ["Zr", 0.2591, 0.8062, 0.7383], ["Ta", 0.7943, 0.9422, 0.7501], ["O", 0.2187, 0.2416, 0.7629], ["Zr", 0.0572, 0.6679, 0.8105], ["Ta", 0.4892, 0.4385, 0.8778]]}, "structure_after_r2scan": {"lattice_angstrom": [[9.567, 5.524, 0.0], [-9.567, 5.524, 0.0], [0.0, 0.0, 45.517]], "sites_fractional": [["Ga", 0.9951, 0.4988, 0.6157], ["Ga", 0.1652, 0.8344, 0.6094], ["Ga", 0.9966, 0.0017, 0.6183], ["Ga", 0.1668, 0.3373, 0.6169], ["Ga", 0.3323, 0.6691, 0.6169], ["Ga", 0.3318, 0.1706, 0.6163], ["Ga", 0.4972, 0.5018, 0.6171], ["Ga", 0.6631, 0.8357, 0.6169], ["Ga", 0.5, 0.0028, 0.6152], ["Ga", 0.665, 0.3369, 0.6163], ["Ga", 0.8276, 0.669, 0.6176], ["Ga", 0.8302, 0.1686, 0.6159], ["N", 0.1632, 0.6665, 0.6018], ["N", 0.331, 0.0034, 0.602], ["N", 0.1619, 0.1669, 0.6031], ["N", 0.3326, 0.5028, 0.6021], ["N", 0.4976, 0.8339, 0.602], ["N", 0.4988, 0.3355, 0.6022], ["N", 0.6629, 0.6692, 0.6025], ["N", 0.8314, 0.0016, 0.6028], ["N", 0.6651, 0.1714, 0.6015], ["N", 0.8321, 0.5057, 0.6024], ["N", 0.9971, 0.8348, 0.603], ["N", 0.9996, 0.334, 0.6021], ["Ga", 0.1665, 0.6649, 0.5587], ["Ga", 0.3348, 0.0023, 0.5587], ["Ga", 0.1655, 0.1668, 0.56], ["Ga", 0.3336, 0.5002, 0.5597], ["Ga", 0.5001, 0.8328, 0.5595], ["Ga", 0.5005, 0.3342, 0.5596], ["Ga", 0.6655, 0.6668, 0.5598], ["Ga", 0.8329, 0.0002, 0.5599], ["Ga", 0.667, 0.168, 0.5592], ["Ga", 0.833, 0.5009, 0.5597], ["Ga", 0.9975, 0.8334, 0.5592], ["Ga", 0.0003, 0.3329, 0.5595], ["N", 0.0, 0.5, 0.5453], ["N", 0.1667, 0.8333, 0.5453], ["N", 0.0, 0.0, 0.5453], ["N", 0.1667, 0.3333, 0.5453], ["N", 0.3333, 0.6667, 0.5453], ["N", 0.3333, 0.1667, 0.5453], ["N", 0.5, 0.5, 0.5453], ["N", 0.6667, 0.8333, 0.5453], ["N", 0.5, 0.0, 0.5453], ["N", 0.6667, 0.3333, 0.5453], ["N", 0.8333, 0.6667, 0.5453], ["N", 0.8333, 0.1667, 0.5453], ["Ga", 0.0, 0.5, 0.5023], ["Ga", 0.1667, 0.8333, 0.5023], ["Ga", 0.0, 0.0, 0.5023], ["Ga", 0.1667, 0.3333, 0.5023], ["Ga", 0.3333, 0.6667, 0.5023], ["Ga", 0.3333, 0.1667, 0.5023], ["Ga", 0.5, 0.5, 0.5023], ["Ga", 0.6667, 0.8333, 0.5023], ["Ga", 0.5, 0.0, 0.5023], ["Ga", 0.6667, 0.3333, 0.5023], ["Ga", 0.8333, 0.6667, 0.5023], ["Ga", 0.8333, 0.1667, 0.5023], ["N", 0.1667, 0.6667, 0.4882], ["N", 0.3333, 1.0, 0.4882], ["N", 0.1667, 0.1667, 0.4882], ["N", 0.3333, 0.5, 0.4882], ["N", 0.5, 0.8333, 0.4882], ["N", 0.5, 0.3333, 0.4882], ["N", 0.6667, 0.6667, 0.4882], ["N", 0.8333, 1.0, 0.4882], ["N", 0.6667, 0.1667, 0.4882], ["N", 0.8333, 0.5, 0.4882], ["N", 0.0, 0.8333, 0.4882], ["N", 1.0, 0.3333, 0.4882], ["Ga", 0.1667, 0.6667, 0.4452], ["Ga", 0.3333, 1.0, 0.4452], ["Ga", 0.1667, 0.1667, 0.4452], ["Ga", 0.3333, 0.5, 0.4452], ["Ga", 0.5, 0.8333, 0.4452], ["Ga", 0.5, 0.3333, 0.4452], ["Ga", 0.6667, 0.6667, 0.4452], ["Ga", 0.8333, 1.0, 0.4452], ["Ga", 0.6667, 0.1667, 0.4452], ["Ga", 0.8333, 0.5, 0.4452], ["Ga", 0.0, 0.8333, 0.4452], ["Ga", 1.0, 0.3333, 0.4452], ["N", 0.0, 0.5, 0.4312], ["N", 0.1667, 0.8333, 0.4312], ["N", 0.0, 0.0, 0.4312], ["N", 0.1667, 0.3333, 0.4312], ["N", 0.3333, 0.6667, 0.4312], ["N", 0.3333, 0.1667, 0.4312], ["N", 0.5, 0.5, 0.4312], ["N", 0.6667, 0.8333, 0.4312], ["N", 0.5, 0.0, 0.4312], ["N", 0.6667, 0.3333, 0.4312], ["N", 0.8333, 0.6667, 0.4312], ["N", 0.8333, 0.1667, 0.4312], ["Ga", 0.0, 0.5, 0.3882], ["Ga", 0.1667, 0.8333, 0.3882], ["Ga", 0.0, 0.0, 0.3882], ["Ga", 0.1667, 0.3333, 0.3882], ["Ga", 0.3333, 0.6667, 0.3882], ["Ga", 0.3333, 0.1667, 0.3882], ["Ga", 0.5, 0.5, 0.3882], ["Ga", 0.6667, 0.8333, 0.3882], ["Ga", 0.5, 0.0, 0.3882], ["Ga", 0.6667, 0.3333, 0.3882], ["Ga", 0.8333, 0.6667, 0.3882], ["Ga", 0.8333, 0.1667, 0.3882], ["N", 0.1667, 0.6667, 0.3741], ["N", 0.3333, 1.0, 0.3741], ["N", 0.1667, 0.1667, 0.3741], ["N", 0.3333, 0.5, 0.3741], ["N", 0.5, 0.8333, 0.3741], ["N", 0.5, 0.3333, 0.3741], ["N", 0.6667, 0.6667, 0.3741], ["N", 0.8333, 1.0, 0.3741], ["N", 0.6667, 0.1667, 0.3741], ["N", 0.8333, 0.5, 0.3741], ["N", 0.0, 0.8333, 0.3741], ["N", 1.0, 0.3333, 0.3741], ["H", 0.3333, 1.0, 0.3517], ["H", 0.1667, 0.1667, 0.3517], ["H", 0.3333, 0.5, 0.3517], ["H", 0.5, 0.8333, 0.3517], ["H", 0.6667, 0.6667, 0.3517], ["H", 0.6667, 0.1667, 0.3517], ["H", 0.8333, 0.5, 0.3517], ["H", 0.0, 0.8333, 0.3517], ["H", 1.0, 0.3333, 0.3517], ["Ga", 0.0019, 0.4984, 0.0031], ["Ga", 0.1713, 0.8291, 0.0024], ["Ga", 0.0015, 0.9998, 0.9992], ["Ga", 0.1724, 0.3286, 0.9987], ["Ga", 0.3324, 0.6597, 0.0012], ["Ga", 0.3295, 0.1547, 0.9992], ["Ga", 0.5021, 0.4987, 0.0016], ["Ga", 0.6702, 0.8321, 0.999], ["Ga", 0.5048, 0.003, 0.0018], ["Ga", 0.669, 0.3328, 0.9998], ["Ga", 0.8348, 0.6661, 0.9975], ["Ga", 0.8372, 0.167, 0.9993], ["N", 0.1685, 0.6625, 0.0159], ["N", 0.3352, 0.9958, 0.0159], ["N", 0.1683, 0.1632, 0.0139], ["N", 0.3331, 0.4948, 0.0152], ["N", 0.5008, 0.8309, 0.0128], ["N", 0.4982, 0.3261, 0.0126], ["N", 0.6699, 0.6653, 0.0141], ["N", 0.8361, 0.0015, 0.0139], ["N", 0.673, 0.1691, 0.0145], ["N", 0.8345, 0.5011, 0.0141], ["N", 0.0036, 0.8327, 0.013], ["N", 0.0065, 0.3314, 0.0136], ["Ga", 0.1672, 0.6664, 0.058], ["Ga", 0.3335, 1.0, 0.0578], ["Ga", 0.1668, 0.1663, 0.0566], ["Ga", 0.3326, 0.4987, 0.0574], ["Ga", 0.5004, 0.8329, 0.0565], ["Ga", 0.4994, 0.3317, 0.0564], ["Ga", 0.6678, 0.667, 0.0567], ["Ga", 0.8338, 0.0005, 0.0566], ["Ga", 0.6682, 0.1676, 0.0571], ["Ga", 0.833, 0.501, 0.0569], ["Ga", 0.9998, 0.8332, 0.0564], ["Ga", 0.0013, 0.3323, 0.0567], ["N", 0.0, 0.5, 0.0711], ["N", 0.1667, 0.8333, 0.0711], ["N", 0.0, 0.0, 0.0711], ["N", 0.1667, 0.3333, 0.0711], ["N", 0.3333, 0.6667, 0.0711], ["N", 0.3333, 0.1667, 0.0711], ["N", 0.5, 0.5, 0.0711], ["N", 0.6667, 0.8333, 0.0711], ["N", 0.5, 0.0, 0.0711], ["N", 0.6667, 0.3333, 0.0711], ["N", 0.8333, 0.6667, 0.0711], ["N", 0.8333, 0.1667, 0.0711], ["Ga", 0.0, 0.5, 0.1141], ["Ga", 0.1667, 0.8333, 0.1141], ["Ga", 0.0, 0.0, 0.1141], ["Ga", 0.1667, 0.3333, 0.1141], ["Ga", 0.3333, 0.6667, 0.1141], ["Ga", 0.3333, 0.1667, 0.1141], ["Ga", 0.5, 0.5, 0.1141], ["Ga", 0.6667, 0.8333, 0.1141], ["Ga", 0.5, 0.0, 0.1141], ["Ga", 0.6667, 0.3333, 0.1141], ["Ga", 0.8333, 0.6667, 0.1141], ["Ga", 0.8333, 0.1667, 0.1141], ["N", 0.1667, 0.6667, 0.1282], ["N", 0.3333, 1.0, 0.1282], ["N", 0.1667, 0.1667, 0.1282], ["N", 0.3333, 0.5, 0.1282], ["N", 0.5, 0.8333, 0.1282], ["N", 0.5, 0.3333, 0.1282], ["N", 0.6667, 0.6667, 0.1282], ["N", 0.8333, 1.0, 0.1282], ["N", 0.6667, 0.1667, 0.1282], ["N", 0.8333, 0.5, 0.1282], ["N", 0.0, 0.8333, 0.1282], ["N", 1.0, 0.3333, 0.1282], ["Ga", 0.1667, 0.6667, 0.1712], ["Ga", 0.3333, 1.0, 0.1712], ["Ga", 0.1667, 0.1667, 0.1712], ["Ga", 0.3333, 0.5, 0.1712], ["Ga", 0.5, 0.8333, 0.1712], ["Ga", 0.5, 0.3333, 0.1712], ["Ga", 0.6667, 0.6667, 0.1712], ["Ga", 0.8333, 1.0, 0.1712], ["Ga", 0.6667, 0.1667, 0.1712], ["Ga", 0.8333, 0.5, 0.1712], ["Ga", 0.0, 0.8333, 0.1712], ["Ga", 1.0, 0.3333, 0.1712], ["N", 0.0, 0.5, 0.1852], ["N", 0.1667, 0.8333, 0.1852], ["N", 0.0, 0.0, 0.1852], ["N", 0.1667, 0.3333, 0.1852], ["N", 0.3333, 0.6667, 0.1852], ["N", 0.3333, 0.1667, 0.1852], ["N", 0.5, 0.5, 0.1852], ["N", 0.6667, 0.8333, 0.1852], ["N", 0.5, 0.0, 0.1852], ["N", 0.6667, 0.3333, 0.1852], ["N", 0.8333, 0.6667, 0.1852], ["N", 0.8333, 0.1667, 0.1852], ["Ga", 0.0, 0.5, 0.2282], ["Ga", 0.1667, 0.8333, 0.2282], ["Ga", 0.0, 0.0, 0.2282], ["Ga", 0.1667, 0.3333, 0.2282], ["Ga", 0.3333, 0.6667, 0.2282], ["Ga", 0.3333, 0.1667, 0.2282], ["Ga", 0.5, 0.5, 0.2282], ["Ga", 0.6667, 0.8333, 0.2282], ["Ga", 0.5, 0.0, 0.2282], ["Ga", 0.6667, 0.3333, 0.2282], ["Ga", 0.8333, 0.6667, 0.2282], ["Ga", 0.8333, 0.1667, 0.2282], ["N", 0.1667, 0.6667, 0.2423], ["N", 0.3333, 1.0, 0.2423], ["N", 0.1667, 0.1667, 0.2423], ["N", 0.3333, 0.5, 0.2423], ["N", 0.5, 0.8333, 0.2423], ["N", 0.5, 0.3333, 0.2423], ["N", 0.6667, 0.6667, 0.2423], ["N", 0.8333, 1.0, 0.2423], ["N", 0.6667, 0.1667, 0.2423], ["N", 0.8333, 0.5, 0.2423], ["N", 0.0, 0.8333, 0.2423], ["N", 1.0, 0.3333, 0.2423], ["H", 0.3333, 1.0, 0.2647], ["H", 0.1667, 0.1667, 0.2647], ["H", 0.3333, 0.5, 0.2647], ["H", 0.5, 0.8333, 0.2647], ["H", 0.6667, 0.6667, 0.2647], ["H", 0.6667, 0.1667, 0.2647], ["H", 0.8333, 0.5, 0.2647], ["H", 0.0, 0.8333, 0.2647], ["H", 1.0, 0.3333, 0.2647], ["O", 0.2727, 0.4581, 0.711], ["O", 0.3562, 0.3888, 0.8438], ["O", 0.3273, 0.1918, 0.6558], ["O", 0.9877, 0.4753, 0.6557], ["O", 0.2961, 0.3234, 0.903], ["O", 0.9823, 0.4965, 0.9101], ["Zr", 0.5795, 0.9762, 0.6886], ["Ta", 0.8337, 0.3428, 0.9383], ["O", 0.9649, 0.3616, 0.7065], ["Zr", 0.9712, 0.4569, 0.8647], ["O", 0.745, 0.9545, 0.7068], ["O", 0.0284, 0.1612, 0.902], ["Ta", 0.5672, 0.8621, 0.8899], ["O", 0.6677, 0.8508, 0.658], ["O", 0.0045, 0.5043, 0.962], ["O", 0.7834, 0.2281, 0.8], ["O", 0.5719, 0.4284, 0.8038], ["Ta", 0.3403, 0.4736, 0.9358], ["O", 0.719, 0.6924, 0.7079], ["Zr", 0.6066, 0.1909, 0.8676], ["O", 0.1922, 0.3618, 0.6574], ["O", 0.9787, 0.4682, 0.8151], ["O", 0.5295, 0.9386, 0.8164], ["Ta", 0.1546, 0.6252, 0.9339], ["O", 0.5, 0.6562, 0.8118], ["Zr", 0.1714, 0.8983, 0.8757], ["O", 0.5, 0.0492, 0.9632], ["O", 0.8456, 0.6913, 0.9576], ["O", 0.9681, 0.969, 0.6581], ["O", 0.7025, 0.3602, 0.9594], ["Ta", 0.3704, 0.3466, 0.7984], ["O", 0.163, 0.889, 0.824], ["O", 0.2987, 0.6599, 0.6559], ["O", 0.3356, 0.6619, 0.7568], ["O", 0.3593, 0.9026, 0.7756], ["O", 0.0361, 0.9124, 0.9082], ["O", 0.8376, 0.5955, 0.81], ["O", 0.7711, 0.3825, 0.8506], ["O", 0.717, 0.8427, 0.9001], ["O", 0.8816, 0.8523, 0.8272], ["Zr", 0.9789, 0.2806, 0.7999], ["Ta", 0.2656, 0.4688, 0.7525], ["O", 0.4923, 0.4862, 0.6574], ["O", 0.9965, 0.0094, 0.9584], ["O", 0.0642, 0.1688, 0.8196], ["O", 0.2967, 0.6096, 0.9613], ["O", 0.7465, 0.2611, 0.903], ["Ta", 0.0602, 0.9947, 0.8181], ["O", 0.0524, 0.9677, 0.7775], ["O", 0.7119, 0.8001, 0.7776], ["O", 0.4325, 0.4735, 0.7644], ["O", 0.2591, 0.6922, 0.816], ["O", 0.6337, 0.5854, 0.8552], ["Ta", 0.3252, 0.321, 0.6813], ["Zr", 0.9534, 0.4956, 0.7387], ["O", 0.8014, 0.6854, 0.6573], ["Zr", 0.1151, 0.2463, 0.8656], ["Zr", 0.6613, 0.5126, 0.6868], ["O", 0.2807, 0.086, 0.9608], ["Ta", 0.1281, 0.0716, 0.7397], ["O", 0.6908, 0.3698, 0.6565], ["O", 0.6992, 0.8468, 0.9601], ["O", 0.0655, 0.408, 0.7614], ["O", 0.2236, 0.9793, 0.7323], ["O", 0.8109, 0.4757, 0.706], ["O", 0.9516, 0.2685, 0.8507], ["Ta", 0.8079, 0.3145, 0.6811], ["O", 0.1802, 0.182, 0.7052], ["O", 0.5364, 0.3145, 0.8854], ["O", 0.2425, 0.4341, 0.8016], ["O", 0.0546, 0.671, 0.8576], ["O", 0.4639, 0.8933, 0.9188], ["O", 0.4985, 0.5658, 0.9079], ["O", 0.5662, 0.2055, 0.8228], ["O", 0.4404, 0.7149, 0.865], ["O", 0.4789, 0.5019, 0.9623], ["Ta", 0.8135, 0.8518, 0.6821], ["O", 0.9436, 0.9423, 0.7233], ["O", 0.0667, 0.6771, 0.7652], ["O", 0.2015, 0.7828, 0.9095], ["O", 0.8105, 0.1794, 0.6556], ["O", 0.3819, 0.0042, 0.8594], ["Zr", 0.7006, 0.6668, 0.8145], ["O", 0.6659, 0.174, 0.7033], ["Zr", 0.3953, 0.0123, 0.8146], ["Zr", 0.5024, 0.8208, 0.7836], ["O", 0.3153, 0.1578, 0.8043], ["O", 0.8488, 0.2084, 0.9592], ["O", 0.198, 0.3098, 0.9572], ["O", 0.2142, 0.8037, 0.9629], ["O", 0.7886, 0.4205, 0.7665], ["Zr", 0.1529, 0.1122, 0.9268], ["O", 0.1294, 0.6351, 0.7126], ["O", 0.236, 0.5428, 0.9123], ["O", 0.6444, 0.0275, 0.8705], ["O", 0.304, 0.0541, 0.9082], ["O", 0.4114, 0.8644, 0.7113], ["Zr", 0.8393, 0.8392, 0.9352], ["O", 0.1425, 0.063, 0.8588], ["O", 0.6292, 0.961, 0.754], ["O", 0.4932, 0.9977, 0.6541], ["O", 0.1774, 0.4716, 0.8601], ["Ta", 0.7388, 0.3744, 0.8063], ["Zr", 0.1595, 0.5179, 0.6812], ["Ta", 0.3243, 0.5896, 0.8343], ["O", 0.9165, 0.1143, 0.7669], ["Ta", 0.3462, 0.9616, 0.9387], ["O", 0.4806, 0.3722, 0.706], ["Zr", 0.2557, 0.8128, 0.7381], ["Ta", 0.7912, 0.9493, 0.7497], ["O", 0.2178, 0.2504, 0.7625], ["Zr", 0.0545, 0.6765, 0.8099], ["Ta", 0.4871, 0.4457, 0.8773]]}, "definitions": "The barrier for holes is the channel's valence edge less the insulator's, and that for electrons is the insulator's conduction edge less the channel's. By our own rule, the glass's valence edge passes over one filled level for every 20 anions, which in oxides usually puts it 0.2 to 0.7 eV under the highest, and with nitrogen can put it further. Its conduction edge passes over up to as many empty levels that are spread over fewer than ten atoms.", "run_times": ["r²SCAN and HSE06 on the channel's crystal (4 atoms): 11 s on 16 vCPUs (Intel Xeon).", "melt, quench and vibrations of the glass with PET-MAD, 6 runs (104 atoms): 978 to 2,252 s each on 4 vCPUs (AMD EPYC, Intel Xeon).", "r²SCAN relaxation of the glass in the DFT code, 6 runs (104 atoms): 138 to 628 s each on 16 vCPUs (AMD EPYC, Intel Xeon).", "levels of the glass in the DFT code, once with HSE06 and twice with dielectric-dependent PBE0, 6 runs (104 atoms): 210 to 450 s each on 16 vCPUs (AMD EPYC).", "melt and quench of the insulator on the channel with PET-MAD, 10 runs (281 atoms): 1,207 to 1,515 s each on 16 vCPUs (AMD EPYC).", "r²SCAN relaxation of the stack in the DFT code, 10 runs (371 atoms): 382 to 901 s each on 16 vCPUs (AMD EPYC, Intel Xeon)."]}